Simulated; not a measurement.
{"formula": "K3AlF6", "space_group": "Fm-3m", "property": "Seebeck coefficient against doping and temperature", "of": {"carriers": "electrons"}, "method": {"name": "Boltzmann equation at a constant relaxation time, on HSE06's bands with spin–orbit coupling, as our own script fitted them to its levels and r²SCAN's", "program": "The DFT code and BoltzTraP2 26.3.1", "known_error": "In our only tests with gaps over 1 eV in r²SCAN, on three oxides and TiCoSb, whose gaps reach 2.2 eV, it fell short of all 14 measured coefficients, typically by a third."}, "notes": ["BoltzTraP2 interpolated the bands from 36 k-points that symmetry leaves distinct, and misses further points near the edges by about 1 meV.", "Each mass is that of one parabolic band with as many electrons and the same conductivity or Seebeck coefficient.", "While one sign of carrier conducts, the coefficient depends on how the relaxation time changes with energy, and not on its length. The second set of values has scattering in proportion to the density of states, which in doped crystals missed measurements by more, nearly always falling short, and sometimes had the wrong sign.", "The highest power factor is sought among the dopings of 10¹⁷ to 10²¹ per cm³ that give the coefficient the carriers' own sign, and leave the Fermi level within 0.5 eV of the gap.", "Doping only moves the Fermi level in the static crystal's bands, which is crude at 10²¹ per cm³. Phonon drag and polarons are left out, and whether the crystal can be so doped or so heated isn't calculated.", "The remaining notes are on the crystal's structure and ground state.", "A real form can lie above another if it is made at high pressure or temperature. DFT can also misrank two forms, as r²SCAN puts rutile above anatase, and hcp Co above bcc.", "The gap of a halide in r²SCAN is typically 25 to 35% too narrow, by our tests."], "caution": "Some of these results are doubtful; see the notes after them.", "structure": {"cell": {"a": 8.546}, "sites": [["K", "4a", 0, 0, 0], ["K", "8c", 0.25, 0.25, 0.25], ["Al", "4b", 0.5, 0.5, 0.5], ["F", "24e", 0.2885, 0, 0]], "relaxed_in": "r²SCAN", "starting_structure": "a calculated one from the Materials Project"}, "values": {"net_doping_per_cm3": [1e+18, 1e+19, 1e+20, 1e+21], "seebeck_coefficient_microvolt_per_K": {"300 K": [-417, -225, -75, null], "600 K": [-507, -311, -133, null], "900 K": [-560, -362, -176, null]}, "seebeck_coefficient_with_scattering_by_density_of_states_microvolt_per_K": {"300 K": [-368, -182, -51, null], "600 K": [-460, -265, -98, null], "900 K": [-512, -316, -136, null]}, "conductivity_over_relaxation_time_1e18_per_ohm_m_s": {"300 K": [0.051, 0.51, 4.9, null], "600 K": [0.05, 0.5, 4.9, null], "900 K": [0.049, 0.49, 4.8, null]}, "fermi_level_above_the_conduction_band_bottom_eV": {"300 K": [-0.06, 0.01, 0.14, null], "600 K": [-0.17, -0.05, 0.12, null], "900 K": [-0.31, -0.13, 0.09, null]}, "conductivity_mass_in_electron_masses": {"300 K": [0.56, 0.56, 0.57, null], "600 K": [0.57, 0.57, 0.57, null], "900 K": [0.57, 0.57, 0.58, null]}, "seebeck_mass_in_electron_masses": {"300 K": [0.55, 0.55, 0.56, null], "600 K": [0.55, 0.55, 0.56, null], "900 K": [0.56, 0.56, 0.56, null]}, "highest_power_factor_over_relaxation_time_1e10_W_per_m_K2_s": {"300 K": 3.1, "600 K": 8.7, "900 K": 16}, "doping_at_that_power_factor_per_cm3": {"300 K": 4e+19, "600 K": 1e+20, "900 K": 2e+20}, "seebeck_coefficient_at_that_power_factor_microvolt_per_K": {"300 K": -130, "600 K": -131, "900 K": -136}, "gap_of_these_bands_eV": 8.7}, "ground_state": {"method": "r²SCAN", "program": "dft", "energy_above_hull_meV_per_atom": 18, "magnetic_order": "none"}, "notes_on_the_results": {"notes": ["The bands are r²SCAN's, corrected by a fit to HSE06's own levels at 36 k-points. Near the edges the fit misses a point that is left out of it by about 1 meV, on average.", "The bands have a gap of 8.70 eV, against a gap of 7.41 eV in r²SCAN with spin–orbit coupling.", "Within 0.3 eV of their bottom, the conduction bands have minima at Γ (one valley).", "A null Seebeck coefficient at one doping is where the Fermi level would lie over 0.5 eV beyond the gap, which wasn't calculated.", "The remaining notes are on the crystal's structure and ground state.", "The crystal lies 18 meV per atom above another structure of this formula, one from the Materials Project in space group I4/m."]}, "run_times": {"this_property": ["r²SCAN+SOC single point with band energies, 3 runs (10 atoms, 4×4×4 k-mesh): from 11 s (bands at 4 k-points) to 15 s (bands at 16 k-points) on 4 vCPUs (Intel Xeon), summing to 40 s.", "r²SCAN+SOC single point with band energies (10 atoms, 4×4×4 k-mesh, bands at 38 k-points): 16 s on 16 vCPUs (Intel Xeon).", "Gaussian-process model of a hybrid's correction to the bands, 3 runs: 1 s each on 4 vCPUs (Intel Xeon), summing to 3 s.", "HSE06+SOC single point with band energies, 2 runs (10 atoms, 3×3×3 k-mesh, light settings): 33 s (bands at 4 k-points) and 82 s (bands at 28 k-points) on 16 vCPUs (Intel Xeon).", "BoltzTraP2, band interpolation and Boltzmann transport (10 atoms, 12 bands, 36 irreducible k-points): 6 s on 4 vCPUs (Intel Xeon).", "BoltzTraP2, band interpolation and search for valleys (10 atoms, 12 bands, 36 irreducible k-points): 2 s on 4 vCPUs (Intel Xeon).", "Together these used 38 vCPU-minutes."]}}